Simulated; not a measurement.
{"formula": "CaAgSbTe3", "space_group": "P2_1/m", "property": "point defect", "of": {"defect": "Te vacancy", "site": ["Te", "2e", 0.7372, 0.25, 0.9901]}, "method": {"name": "HSE06 supercell at one k-point, with the atoms held where r²SCAN+rVV10 left them after a search in PBEsol, and corrected for its size", "program": "VASP 6.6.1, with our DFT code for the band gap and the permittivities, and pydefect 0.10.1 for the correction", "known_error": "Seven anion vacancies' levels were 0.5 eV from measured ones on average."}, "notes": ["The remaining notes are on the crystal's structure and ground state.", "r²SCAN+rVV10 puts Cu's and Ag's filled d levels too high, so such a compound's gap is typically 0.6 to 1.1 eV too narrow, and can close.", "With spin–orbit coupling a gap in r²SCAN+rVV10 is usually too narrow, so it needn't be nearer the real one than the gap without."], "caution": "Some of these results are doubtful; see the notes after them.", "structure": {"cell": {"a": 8.771, "b": 4.334, "c": 9.632, "beta": 102}, "sites": [["Ag", "2e", 0.0758, 0.25, 0.0797], ["Ca", "2e", 0.1802, 0.25, 0.7575], ["Sb", "2e", 0.6698, 0.25, 0.6532], ["Te", "2e", 0.0972, 0.25, 0.3831], ["Te", "2e", 0.5792, 0.25, 0.3379], ["Te", "2e", 0.7372, 0.25, 0.9901]], "relaxed_in": "r²SCAN+rVV10", "starting_structure": "a calculated one from the Alexandria database"}, "values": {"host_band_gap_eV": 1.22, "stable_charges": [2, 0], "further_charges_may_be_stable": true, "transition_levels": [{"charges": "+2/0", "above_valence_band_eV": 0.47, "below_conduction_band_eV": 0.74}]}, "ground_state": {"method": "r²SCAN+rVV10", "program": "our DFT code", "energy_above_hull_meV_per_atom": 73, "magnetic_order": "none"}, "notes_on_the_results": {"notes": ["Charges from +2 to 0 were calculated, in a supercell of 48 atoms whose images lie 11.6 Å apart. There, at one mean-value k-point, away from Γ, VASP relaxed eight defect structures with PBEsol, and then, with r²SCAN+rVV10, the best at each charge that the defect held. A relaxation stops, often at its first step in the second functional, once it is predicted to gain under 4 meV more in the first or 8 meV in the second, and that gain is counted. One that runs out of steps may have up to 50 meV left. The size correction (after Kumagai and Oba) uses a static permittivity of 28 to 100 by axis. Of three sites it is on the one that is lowest at a charge of +2, by 0.02 and 0.26 eV in PBEsol. Its other charges were started only there, and on another site its levels may differ.", "VASP then ran HSE06 on three of the defect's structures and on the perfect cell, with the atoms held. Those are the states that were stable in r²SCAN or might become so, and the hybrid hasn't tested any other charge. The valence-band top is the perfect cell's highest level, moved by r²SCAN's step from its k-point to the true top, and the gap of 1.2 eV is HSE06's by our DFT code. These values leave out spin–orbit coupling, which narrows the ground state's gap by 0.22 eV.", "As the Fermi level rises through the gap, the defect's charge seems to go from +2 to 0. (+2/0) lies 0.47 eV above the valence-band top and 0.74 eV below the conduction-band bottom. It takes more than one electron at once (negative U), and there the charge +1 lies 0.24 eV higher. No negative state was found to be stable in the gap.", "Counting from the valence-band top, the study from r²SCAN+rVV10's energies, in the same gap, has (+2/0) at 0.37 eV.", "At a charge of +2, its 3 nearest Ag (at first 2.88 to 2.92 Å away) move about 0.3 Å outwards, its nearest Sb (at first 3.18 Å away) moves about 0.05 Å outwards, and its 2 nearest Ca (at first 3.22 Å away) move about 0.3 Å outwards. At a charge of 0, its 3 nearest Ag (at first 2.88 to 2.92 Å away) move by up to 0.1 Å outwards and 0.2 Å inwards, its nearest Sb (at first 3.18 Å away) moves about 0.75 Å inwards, and its 2 nearest Ca (at first 3.22 Å away) move about 0.25 Å outwards.", "No run was made at a negative charge, since the search stops where PBEsol shows no level of the defect's own for more electrons, so such a state isn't ruled out.", "The study in r²SCAN has these doubts, which the hybrid hasn't tested. A separate search, for the crystal's doping limits, found this defect lower, with a formation energy at the valence-band top of 2.63 eV at a charge of −1, 2.44 eV at −2 and 2.85 eV at −3, though perhaps on another site. So a stable charge or a level may be missing or wrong here."]}, "run_times": {"this_property": ["Our DFT code, r²SCAN single point, 2 runs (12 atoms): 12 s (30 k-points) and 23 s (120 k-points) on 4 vCPUs (AMD EPYC).", "Our DFT code, r²SCAN single point with band energies (12 atoms, 72 k-points, bands at 92 k-points): 21 s on 16 vCPUs (AMD EPYC).", "Our DFT code, r²SCAN single point with band energies, 3 runs (12 atoms): from 26 s (72 k-points, bands at 21 k-points) to 33 s (70 k-points, bands at 4 k-points) on 4 vCPUs, summing to 88 s.", "Our DFT code, HSE06 single point with band energies (12 atoms, 48 k-points, bands at 4 k-points): 3.1 min on 16 vCPUs (AMD EPYC).", "Our DFT code, HSE06 single point (12 atoms, 48 k-points): 1.9 min on 16 vCPUs (AMD EPYC).", "Our DFT code, r²SCAN DFPT Γ-point phonons, permittivity and Born charges with their ground state (12 atoms, 72 k-points, 216-point k-mesh for the density and further k-points of its own for the field's response): 8.4 min on 16 vCPUs (Intel Xeon).", "pydefect, finite-size charge corrections, 10 runs: 2 to 4 s each on 4 vCPUs, summing to 31 s.", "Its runs, timed or not, include those on the perfect crystal, and the semilocal search for the defect's structures."]}}